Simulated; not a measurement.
{"formula": "Mg3HgSe4", "space_group": "Pmn2_1", "property": "point defect", "of": {"defect": "interstitial H"}, "method": {"name": "DD-RSH-CAM supercell at one k-point, with the atoms held where r²SCAN+rVV10 left them after a search in PBEsol, and corrected for its size", "program": "VASP 6.6.1, with our DFT code for the band gap and the permittivities, and pydefect 0.10.1 for the correction", "known_error": "Hydrogen's levels were 0.13 eV from measured ones on average in eight semiconductors."}, "notes": ["Charges from +1 to −1 were calculated, in a supercell of 48 atoms whose images lie 10.1 Å apart. There, at one mean-value k-point, away from Γ, VASP relaxed eleven defect structures with PBEsol, and then, with r²SCAN+rVV10, the best at each charge that the defect held. A relaxation stops, often at its first step in the second functional, once it is predicted to gain under 4 meV more in the first or 8 meV in the second, and that gain is counted. One that runs out of steps may have up to 50 meV left. The size correction (after Kumagai and Oba) uses a static permittivity of 8.5 to 9.2 by axis.", "VASP then ran DD-RSH-CAM on four of the defect's structures and on the perfect cell, with the atoms held. Those are the states that were stable in r²SCAN or might become so, and the hybrid hasn't tested any other charge. The valence-band top is the perfect cell's highest level, moved by r²SCAN's step from its k-point to the true top, and the gap of 3.3 eV is DD-RSH-CAM's by our DFT code. These values leave out spin–orbit coupling, which narrows the ground state's gap by 0.10 eV. DD-RSH-CAM's share of exact exchange falls from 100% at short range to 19% at long range, which is the inverse of the crystal's electronic permittivity, and is half way between at 0.4 Å.", "Only its likeliest places were calculated, so a lower one may have been missed. Only the nearest neighbours are listed, so longer bonds may be left out.", "The remaining notes are on the crystal's structure and ground state.", "The gap in r²SCAN+rVV10 is typically 20 to 30% too narrow, by our tests."], "values": {"host_band_gap_eV": 3.29, "stable_charges": [1, -1], "transition_levels": [{"charges": "+1/-1", "above_valence_band_eV": 2.6, "below_conduction_band_eV": 0.69}]}, "structure": {"cell": {"a": 8.466, "b": 7.33, "c": 6.896}, "sites": [["Mg", "2a", 0, 0.1674, 0], ["Mg", "4b", 0.2496, 0.3337, 0.4996], ["Hg", "2a", 0, 0.833, 0.5028], ["Se", "2a", 0, 0.1767, 0.372], ["Se", "2a", 0, 0.8342, 0.8905], ["Se", "4b", 0.2425, 0.3378, 0.8718]], "relaxed_in": "r²SCAN+rVV10", "starting_structure": "a calculated one from the Alexandria database"}, "ground_state": {"method": "r²SCAN+rVV10", "program": "our DFT code", "energy_above_hull_meV_per_atom": 30, "magnetic_order": "none"}, "notes_on_the_results": {"notes": ["As the Fermi level rises through the gap, the defect's charge goes from +1 to −1. (+1/−1) lies 2.60 eV above the valence-band top and 0.69 eV below the conduction-band bottom. It takes more than one electron at once (negative U), and there the charge 0 lies 0.38 eV higher.", "Counting from the valence-band top, the study from r²SCAN+rVV10's energies, in HSE06's gap of 2.6 eV, has (+1/−1) at 2.02 eV. That puts (+1/−1) 0.55 eV below HSE06's conduction-band bottom.", "At a charge of +1, it has 1 Se at 1.50 Å, and one Hg atom has moved 0.9 Å away from it. At a charge of −1, it has 2 Mg at 1.90 Å."]}, "run_times": {"this_property": ["Our DFT code, r²SCAN DFPT permittivity and Born charges with their ground state (16 atoms, 36 k-points, further k-points of its own for the field's response): 64 s on 16 vCPUs (AMD EPYC).", "Our DFT code, RPA@r²SCAN dielectric matrix at one q-point with its ground state (16 atoms, 2 k-points, 1,785 empty bands, 150 eV screening cutoff): 73 s on 16 vCPUs (AMD EPYC).", "Our DFT code, DD-RSH-CAM single point (16 atoms, 36 k-points): 5.3 min on 16 vCPUs (AMD EPYC).", "Our DFT code, DD-RSH-CAM's screened stand-in single point with band energies (16 atoms, 36 k-points, bands at 1 k-point): 6.3 min on 16 vCPUs (AMD EPYC).", "Our DFT code, r²SCAN single point, 2 runs (16 atoms): 12 s (24 k-points) and 42 s (96 k-points) on 4 vCPUs (AMD EPYC).", "Our DFT code, r²SCAN single point with band energies (16 atoms, 24 k-points, bands at 54 k-points): 20 s on 16 vCPUs (AMD EPYC).", "Our DFT code, r²SCAN single point with band energies, 2 runs (16 atoms): 24 s (24 k-points, bands at 9 k-points) and 34 s (54 k-points, bands at 4 k-points) on 4 vCPUs (AMD EPYC).", "Our DFT code, HSE06 single point with band energies (16 atoms, 36 k-points, bands at 1 k-point): 3.1 min on 16 vCPUs (AMD EPYC).", "Our DFT code, r²SCAN DFPT Γ-point phonons, permittivity and Born charges with their ground state (16 atoms, 36 k-points, further k-points of its own for the field's response): 2.1 min on 16 vCPUs (AMD EPYC).", "pydefect, finite-size charge corrections, 17 runs: 2 to 3 s each on 4 vCPUs (AMD EPYC), summing to 43 s.", "Its runs, timed or not, include those on the perfect crystal, and the semilocal search for the defect's structures."]}}